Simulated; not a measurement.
{"what": "The passage of one Mo atom through monolayer 1H-MoTe₂ with two Te vacancies, one in each face and as close as they can be.", "series": ["Metals through monolayer 1H-MoTe₂ with two Te vacancies, one in each face and as close as they can be (the metal changes)", "Mo through openings in monolayer 1H-MoTe₂ (the opening changes)", "Mo through sheets with two chalcogen vacancies, one in each face and as close as they can be (the sheet changes)"], "method": "Plane-wave PAW DFT in our DFT code, with a smooth cutoff about 450 eV, Gaussian smearing of 0.01 eV, a dipole correction and a search for lower electronic states at each minimum and top. Structures, and every value that names no other method, are from r²SCAN+rVV10 on Γ alone, at its own lattice constant. The values of HSE06+rVV10, rev-vdW-DF2, RPBE are single points at those structures, and not their own minima or saddles. HSE06's rVV10 has our DFT code's own fitted damping. RPBE has no dispersion. Each value under energies includes the change that r²SCAN+rVV10 gave on a Γ-centred 3×3 k-mesh. The periodic cell is neutral, with one guest, and the sheet free-standing, with no substrate, metal film or field. Energies are static, with no zero-point or thermal terms, and with collinear spin and no spin–orbit coupling.", "search": "The learned potential PET-MAD-S 1.6 proposed the structures: it dropped the atom on up to ten spots of each face (or of one, where they're alike) and put it at 16 random places in the sheet, all within 2.6 Å of the defect's middle, and relaxed 14 ways through, of which 2 had their minima relaxed in DFT. The minima and tops given here were then relaxed in r²SCAN+rVV10, with every atom free and the cell fixed, the tops by a climbing elastic band. The atom was also dropped into the widest channel in r²SCAN+rVV10 itself. The path is the lowest over all those hops, which may be joined through copies by symmetry. Hops that looked far lower than the highest weren't climbed. No path was tried on which the atom stays behind in place of one of the sheet's, so a lower route may exist. The landings and the path were chosen on the coarser k-mesh. In choosing the deepest minimum, one more within 0.15 eV of the lowest was also compared on the finer one.", "lab_check": "The barriers are unchecked, as we found no measured one for a metal's passage through a known opening. Against related measurements, mostly on supported sheets or bulk crystals, r²SCAN+rVV10 missed two of our marks. Taking a top under the free atom's energy plus 0.3 eV as passable, it gave 4 of 5 reported outcomes (3 of them inferred with DFT's help), but not the only one that was blocked, Au at bilayer silica. For K on graphene it gave a binding 46% (0.46 eV) stronger, and a height just over 7% lower, than those on graphite, against marks of 25% and 7%. It met our marks on 6 bond lengths in graphene's holes (1.2% off on average; 4 are EXAFS fits of N-doped carbon powders) and on adatoms' sites and magnetism (5 of 6 right, but not Co's site).", "known_errors": "The search can miss a lower path or minimum. A second one, with other random starts and twice the effort, moved 5 of 58 random cases' barriers by over 0.1 eV: one down by 0.4 eV (53%), and four up by 8 to 14%. Another learned potential led DFT to a barrier over 0.1 eV lower in 2 of 27 (by 4 to 5%), and to such a deeper minimum in 1 of 28 (by 7% of its binding). Cells about twice as large moved 10 barriers by 0.05 eV on average (1.5% of their mean, but 45% of the smallest), and their binding energies by up to 7%, though the cases that depend most on the k-mesh weren't among them. In 4 cases VASP, on the same structures, differed by up to 0.02 eV in the barrier (at most 8%) and up to 0.13 eV in the binding energy (29% of that one).", "definitions": "A minimum counts if the guest has pulled none of the sheet's atoms from its place and lies within 3.4 Å of the defect's axis, or else only where no other was found. A landing is the lowest such one that an atom dropped from that side relaxed into, which can lie within the sheet, or at which the proposed paths stopped at over 2.3 Å from the middle on that side, if the way from there has the same top. A barrier is the path's top over that landing, so it leaves out the energy to get away again afterwards. The binding energy is the free atom's and the empty sheet's, less that of the deepest minimum that counts, which needn't lie on the path. A height is over the sheet's middle plane, as that lies about the atom. The solid metal is bcc Mo.", "doubts": ["Some of these results are doubtful; see the notes after them."], "empty_sheet": {"cell": "Mo21Te40", "unstrained_lattice_constant_A": 3.54, "faces_are_alike": true, "widest_straight_channel_radius_to_the_nuclei_A": 1.87, "cell_moment_muB": {"r²SCAN+rVV10": 0.0, "HSE06+rVV10": 0.0, "rev-vdW-DF2": 0.0, "RPBE": 0.0}, "highest_filled_and_lowest_empty_level_from_the_upper_vacuum_eV": {"r²SCAN+rVV10": [-5.1, -4.03], "HSE06+rVV10": [-5.35, -3.89]}, "about": "This is the lowest form that was found from starts near the plain cut. One whose atoms have hopped to other sites could be lower.", "largest_move_as_the_opening_relaxed_A": 0.45}, "free_atom_moment_muB": {"r²SCAN+rVV10": 6.0, "HSE06+rVV10": 6.0, "rev-vdW-DF2": 6.0, "RPBE": 6.0}, "outcome": "In r²SCAN+rVV10 the opening holds the atom 3.3 eV more tightly than the perfect sheet does, so getting away costs more than passing.", "energies": {"barrier_from_above_eV": {"r²SCAN+rVV10": 0.83, "HSE06+rVV10": 0.83, "rev-vdW-DF2": 0.81, "RPBE": 0.79}, "binding_energy_eV": {"r²SCAN+rVV10": 4.34, "HSE06+rVV10": 4.53, "rev-vdW-DF2": 5.18, "RPBE": 4.01}, "top_over_the_free_atom_eV": {"r²SCAN+rVV10": -3.51, "HSE06+rVV10": -3.7, "rev-vdW-DF2": -4.37, "RPBE": -3.22}, "deepest_minimum_over_the_solid_metal_eV": {"r²SCAN+rVV10": 1.65}, "top_over_the_solid_metal_eV": {"r²SCAN+rVV10": 2.48}, "deepest_minimum_over_an_adatom_on_the_perfect_sheet_eV": {"r²SCAN+rVV10": -3.3, "HSE06+rVV10": -3.36, "rev-vdW-DF2": -4.0, "RPBE": -3.43}, "top_over_an_adatom_on_the_perfect_sheet_eV": {"r²SCAN+rVV10": -2.47, "HSE06+rVV10": -2.53, "rev-vdW-DF2": -3.18, "RPBE": -2.64}}, "agreement": {"barrier_from_above": "The 4 functionals span 0.04 eV (5% of r²SCAN+rVV10's value), and agree on the sign.", "binding_energy": "The 4 functionals span 1.17 eV (27% of r²SCAN+rVV10's value), and agree on the sign.", "top_over_the_free_atom": "The 4 functionals span 1.15 eV (33% of r²SCAN+rVV10's value), and agree on the sign."}, "rates": {"about": "log₁₀ of the passages a second of an atom at the upper landing, by Arrhenius's law with an assumed, and not calculated, attempt frequency of 10¹³ per second. It leaves out getting away on the far side, and the atom's leaving by easier ways.", "at_100_C": {"r²SCAN+rVV10": 1.8, "HSE06+rVV10": 1.8, "rev-vdW-DF2": 2.1, "RPBE": 2.3, "spread_in_decades": 0.5}, "at_400_C": {"r²SCAN+rVV10": 6.8, "HSE06+rVV10": 6.8, "rev-vdW-DF2": 6.9, "RPBE": 7.1, "spread_in_decades": 0.3}}, "landing_from_above": {"height_A": 1.48, "nearest_neighbours_A": {"Mo": [2.38, 2.41, 2.45]}, "guest_hirshfeld_moment_muB": 0.0, "guest_bader_charge_e": 0.17, "sheet_bonds_opened": ["Mo–Mo from 2.76 to 3.47 Å", "Mo–Mo from 2.76 to 3.58 Å"], "largest_move_of_a_sheet_atom_A": 0.44, "cell_moment_muB": {"r²SCAN+rVV10": 0.0, "HSE06+rVV10": 0.0, "rev-vdW-DF2": 0.0, "RPBE": 0.0}, "highest_filled_and_lowest_empty_level_from_the_upper_vacuum_eV": {"r²SCAN+rVV10": [-4.74, -4.09], "HSE06+rVV10": [-5.04, -4.16]}}, "top_of_the_path": {"height_A": 1.63, "nearest_neighbours_A": {"Mo": [2.34, 2.46, 3.23], "Te": [2.69, 2.98, 3.01]}, "guest_hirshfeld_moment_muB": 0.87, "guest_bader_charge_e": 0.34, "sheet_bonds_opened": ["Mo–Mo from 2.76 to 3.39 Å", "Mo–Te from 2.76 to 3.80 Å"], "largest_move_of_a_sheet_atom_A": 0.68, "cell_moment_muB": {"r²SCAN+rVV10": 0.0, "HSE06+rVV10": 0.0, "rev-vdW-DF2": 0.0, "RPBE": 0.0}, "highest_filled_and_lowest_empty_level_from_the_upper_vacuum_eV": {"r²SCAN+rVV10": [-4.85, -4.57], "HSE06+rVV10": [-5.17, -4.55]}, "energy_of_bending_the_sheet_alone_eV": 2.38}, "path": {"about": "From above to below, in r²SCAN+rVV10, without the finer mesh. Energies count from the landing from above, and the images' include the smearing's entropy.", "steps": [{"minimum_eV": 0.0, "height_A": 1.48, "nearest_neighbours_A": {"Mo": [2.38, 2.41, 2.45]}}, {"hop": "climbed", "top_eV": 0.78, "images_height_A": [1.48, 1.47, 1.63, 1.18, 0.98], "images_eV": [0.0, 0.0, 0.78, 0.64, 0.2], "images_cell_moment_muB": [0.0, 0.0, 0.0, 0.0, 0.0]}, {"minimum_eV": 0.2, "height_A": 0.98, "nearest_neighbours_A": {"Mo": [2.42, 2.51, 3.1, 3.28], "Te": [2.75, 2.82, 2.83, 2.9]}}, {"hop": "climbed", "top_eV": 0.36, "images_height_A": [0.98, 1.03, 0.57, 0.36, -0.0], "images_eV": [0.2, 0.36, 0.26, 0.16, -0.05], "images_cell_moment_muB": [0, 0, 0, 0, 0]}, {"minimum_eV": -0.05, "height_A": -0.0, "nearest_neighbours_A": {"Mo": [2.3, 2.57, 2.83, 3.12], "Te": [2.7, 2.7, 2.99, 3.0]}}, {"hop": "a copy of another by symmetry", "top_eV": 0.36, "images_height_A": [0.0, -0.36, -0.57, -1.03, -0.98], "images_eV": [-0.05, 0.16, 0.26, 0.36, 0.2], "images_cell_moment_muB": [0, 0, 0, 0, 0]}, {"minimum_eV": 0.2, "height_A": -0.98, "nearest_neighbours_A": {"Mo": [2.42, 2.51, 3.1, 3.28], "Te": [2.75, 2.82, 2.83, 2.9]}}, {"hop": "a copy of another by symmetry", "top_eV": 0.78, "images_height_A": [-0.98, -1.18, -1.63, -1.47, -1.48], "images_eV": [0.2, 0.64, 0.78, 0.0, 0.0], "images_cell_moment_muB": [0.0, 0.0, 0.0, 0.0, 0.0]}, {"minimum_eV": 0.0, "height_A": -1.48, "nearest_neighbours_A": {"Mo": [2.38, 2.41, 2.45]}}], "crosses_this_far_from_the_axis_A": 1.5, "higher_paths_tops_eV": [0.83]}, "structures": {"about": "Cartesian positions in Å, from r²SCAN+rVV10, of the guest and of 24 of the sheet's atoms about its way.", "cell": [[15.928, 3.065, 0.0], [-10.619, 12.261, 0.0], [0.0, 0.0, 18.0]], "empty": ["Mo -1.38 0.81 0.00", "Te -1.70 2.90 1.77", "Te -1.70 2.90 -1.77", "Mo 3.48 -2.01 0.00", "Te 5.27 -3.05 1.79", "Te 5.27 -3.05 -1.79", "Mo 1.39 0.79 0.00", "Te 3.36 0.02 1.77", "Te 3.36 0.02 -1.77", "Mo 0.00 4.02 0.00", "Te 1.70 2.88 1.77", "Te 1.70 2.88 -1.77", "Mo 5.24 1.03 0.00", "Mo 3.51 4.01 0.00", "Mo -1.73 -5.05 0.00", "Mo -3.48 -2.01 0.00", "Te -1.66 -2.92 1.77", "Te -1.66 -2.92 -1.77", "Te -3.35 0.03 1.77", "Te -3.35 0.03 -1.77", "Mo 1.72 -5.05 0.00", "Mo -0.01 -1.60 0.00", "Te 1.65 -2.91 1.77", "Te 1.65 -2.91 -1.77"], "landing_from_above": ["Mo 0.11 -0.05 1.49", "Mo -1.43 1.15 0.07", "Te -1.71 3.09 1.85", "Te -1.67 3.07 -1.87", "Mo 3.47 -2.13 0.02", "Te 5.27 -3.08 1.81", "Te 5.27 -3.07 -1.79", "Mo 1.47 1.22 0.00", "Te 3.27 -0.01 1.76", "Te 3.30 0.00 -1.72", "Mo 0.01 4.11 0.00", "Te 1.74 3.11 1.84", "Te 1.69 3.13 -1.92", "Mo 5.20 1.02 0.01", "Mo 3.50 4.08 -0.03", "Mo -1.74 -5.11 -0.02", "Mo -3.48 -2.13 0.02", "Te -1.73 -3.09 1.83", "Te -1.74 -3.04 -1.85", "Te -3.28 -0.02 1.78", "Te -3.27 -0.01 -1.69", "Mo 1.73 -5.13 -0.02", "Mo -0.03 -2.03 0.05", "Te 1.71 -3.09 1.82", "Te 1.71 -3.04 -1.82"], "top_of_the_path": ["Mo 1.00 -0.16 1.57", "Mo -1.54 1.05 -0.03", "Te -1.72 3.03 1.78", "Te -1.76 3.01 -1.88", "Mo 3.50 -2.12 0.12", "Te 5.34 -3.11 1.87", "Te 5.26 -3.05 -1.74", "Mo 0.94 1.03 -0.45", "Te 3.66 -0.08 1.95", "Te 3.32 0.00 -1.66", "Mo -0.04 4.07 -0.10", "Te 1.67 2.74 1.55", "Te 1.75 3.15 -2.01", "Mo 5.29 1.05 0.03", "Mo 3.54 4.02 -0.03", "Mo -1.74 -5.07 0.01", "Mo -3.46 -2.01 0.00", "Te -1.69 -2.99 1.80", "Te -1.67 -2.96 -1.79", "Te -3.38 0.03 1.77", "Te -3.40 0.03 -1.78", "Mo 1.74 -5.06 0.06", "Mo 0.12 -1.91 0.09", "Te 1.74 -3.04 1.98", "Te 1.75 -3.00 -1.75"]}, "notes_on_the_results": {"doubts": ["The top is a crossing of two electronic states, and not a smooth saddle. Other functionals would put that crossing elsewhere, so their single points there are probably too low."]}, "run_times": ["relaxation with r²SCAN+rVV10 in our DFT code (3 atoms): 9 s on 8 vCPUs (AMD EPYC).", "starting structures, relaxed by the learned potential PET-MAD-S 1.6 (61 atoms): 36 s on 4 vCPUs (AMD EPYC).", "r²SCAN+rVV10 relaxations in our DFT code, with searches for lower electronic states, 24 runs (61 to 62 atoms): 117 to 2,088 s each on 16 vCPUs (AMD EPYC, AMD EPYC 9755, Intel Xeon).", "a search for resting places and paths, by the learned potential PET-MAD-S 1.6 (62 atoms): 1,623 s on 8 vCPUs (AMD EPYC).", "r²SCAN+rVV10 climbing elastic band in our DFT code, with a search for lower electronic states at its top, 4 runs (62 atoms): 499 to 4,049 s each on 16 vCPUs (AMD EPYC).", "single points in our DFT code, with searches for lower electronic states, by r²SCAN+rVV10, rev-vdW-DF2, RPBE, 6 runs (1 to 62 atoms): 29 to 1,744 s each on 16 vCPUs (AMD EPYC, Intel Xeon).", "HSE06+rVV10 single point in our DFT code, started from r²SCAN+rVV10's, with searches for lower electronic states, 5 runs (1 to 62 atoms): 16 to 137 s each on one H200.", "single points in our DFT code, with searches for lower electronic states, by r²SCAN+rVV10 (61 atoms): 352 s on 16 vCPUs (AMD EPYC).", "r²SCAN+rVV10 relaxation of the solid metal in our DFT code (1 atoms): 9 s on 8 vCPUs (AMD EPYC)."]}